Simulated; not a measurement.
{"formula": "Gd2(C3H2O6)3·6H2O", "space_group": "R32", "property": "refractive index and optical absorption", "method": {"name": "r²SCAN+rVV10 by independent particles, moved to HSE06's gap, without excitons, local fields, phonons or spin–orbit coupling", "program": "dft", "known_error": "We have no test on magnets, and in our tests on 54 other crystals with direct gaps over 1.2 eV, it missed the refractive index measured below the gap by 3% on average."}, "notes": ["In a magnet one shift for all transitions is crude, and those within an ion's own shell, which colour many such crystals, are missing. Local fields would lower the index and the absorption most for light polarised perpendicular to its layers. In our tests on four layered semiconductors, that index less the one within the layers was 0.2 to 0.6 too high, so a large birefringence may be half the real one, and a small one many times too small or of the wrong sign. r²SCAN+rVV10 misplaces the f levels of Gd, so the transitions from or to them are unreliable.", "Coordinates of k are in the reciprocal axes of the conventional cell.", "The remaining notes are on the crystal's structure and ground state.", "The gap in r²SCAN+rVV10 is typically 20 to 30% too narrow, by our tests.", "r²SCAN+rVV10 can choose the wrong magnetic order, or give one to a crystal that really has none."], "caution": "The crystal's structure or ground state is in some doubt; see the notes after the results.", "values": {"refractive_index_at_long_wavelengths": 1.55, "electronic_permittivity": 2.41, "refractive_index_at_589_nm": 1.57, "refractive_index_at_589_nm_by_polarisation": {"across c": 1.58, "along c": 1.54}, "birefringence_at_long_wavelengths": 0.039, "birefringence_at_589_nm": 0.041, "abbe_number": 61, "onset_of_direct_absorption_at_1_per_μm_eV": 5.94, "onset_above_band_gap_eV": 0.11, "onset_of_direct_absorption_at_10_per_μm_eV": 7.05, "direct_absorption_at_589_nm_per_μm": 0, "efficiency_of_an_ideal_solar_cell_0.5_μm_thick_by_direct_absorption_percent": 0.0}, "structure": {"cell": {"a": 9.603, "c": 20.414}, "sites": [["Gd", "6c", 0, 0, 0.2322], ["H", "18f", 0.0282, 0.835, 0.6447], ["H", "18f", 0.0707, 0.5646, 0.7907], ["H", "18f", 0.0868, 0.8424, 0.8704], ["C", "9d", 0.4648, 0, 0], ["C", "18f", 0.0221, 0.3785, 0.0604], ["O", "18f", 0.0133, 0.8317, 0.151], ["O", "18f", 0.0377, 0.2702, 0.7613], ["O", "18f", 0.058, 0.4903, 0.2641], ["O", "18f", 0.0541, 0.856, 0.3193]], "relaxed_in": "r²SCAN+rVV10", "starting_structure": "a measured one from the Crystallography Open Database"}, "ground_state": {"method": "r²SCAN+rVV10", "program": "dft", "energy_above_hull_meV_per_atom": 65, "magnetic_order": "ferromagnetic", "kind_of_order_is_decided_in_this_method": false}, "notes_on_the_results": {"notes": ["Every transition is moved up by 1.42 eV, which makes the least direct gap 5.85 eV, as in HSE06. That is also its band gap, to within 0.02 eV.", "The transition across r²SCAN+rVV10's least direct gap, at a point near k = (0.05, 0, 1.33), is weak: its Kane energy 2|p|²/m is 0.02 eV, as a mean over polarisations (0.02 across c and 0.00 along c). That is summed over the 2 transitions within about 0.03 eV of the lowest. The first transition at that point whose mean Kane energy is 1 eV or more lies 1.34 eV higher.", "The polarisations' onsets lie close together: their spread, from where one reaches 1 per μm to where all do, is 0.05 eV.", "Up to 13 eV, the mean ε₂, smoothed by 0.1 eV, has 5 peaks, of which the lowest in energy and the most prominent are 0.33 at 6.1 eV, 2.1 at 7.6 eV, 2.2 at 9.0 eV and 1.9 at 10.5 eV.", "The onsets share the error of HSE06's gap. In our tests on crystals other than halides to which it gave 4 to 6 eV, HSE06 missed 14 measured band gaps by 0.4 eV on average, nearly always too narrow, and 28 edges of absorption by as much, either way.", "The remaining notes are on the crystal's structure and ground state.", "The magnetic order is undecided, since the lowest states are too close to rank with confidence.", "The gap depends on the order: in r²SCAN+rVV10 and on the same k-points, another state, with opposed spins and no net moment, has a gap that is 0.06 eV wider."]}, "run_times": {"this_property": ["HSE06 single point with band energies (53 atoms, 16 k-points, bands at 3 k-points, spin-polarised): 2.6 min on 16 vCPUs (AMD EPYC).", "r²SCAN+rVV10 single point with independent-particle optics, 2 runs (53 atoms, 80 k-points, spin-polarised): 1.7 min (1 k-point for the optics, 105 empty bands) and 26 min (154 empty bands, k·p interpolation between the k-points) on 16 vCPUs (AMD EPYC).", "Together these used 8.2 vCPU-hours."]}}